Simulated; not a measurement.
{"series": "The Σ97 (5 5 12)[1-10] symmetric tilt boundary in bcc crystals", "what_changes": "the crystal", "about": "These values are gathered from the members' own records, and the series may have further members that aren't given here. A pair of members is compared in the methods that have both. The methods disagree on it if two put it in opposite orders, each by more than any stated margin, and it's otherwise too close to tell if one is within that margin. Signs are counted likewise. A percentage is null where the mean size is within the margin. Agreement between methods doesn't show that they're right.", "quantities": [{"quantity": "the boundary's energy, in J/m²", "methods_and_checks": ["DFT at 0 K in the DFT code, on the lowest form that a search with potentials found, but for any that was set aside. r²SCAN relaxed it, and PBEsol and RPBE are single points, scaled to their own bulk volumes. The parted faces keep the boundary's repeat, with no larger reconstruction, and may keep part of the boundary. This sort missed its lab check, of clean boundaries in metals. The median of three of our higher-energy boundaries stood for a polycrystal. The energies were measured hot, and ours are at 0 K. Works of separation are unchecked."], "members": [{"member": "Mo", "r²SCAN": 1.678, "PBEsol": 1.604, "RPBE": 1.479}, {"member": "Ta", "note": "The grains are distorted even in their middles (an atom's neighbours lie up to 0.30 Å from their places), so the two boundaries interact. ", "r²SCAN": 0.918, "PBEsol": 0.951, "RPBE": 0.859}, {"member": "W", "r²SCAN": 2.148, "PBEsol": 2.02, "RPBE": 1.889}], "agreement": {"margin": 0.02, "all methods": {"on_each_member's_sign": {"agree": 3, "disagree": 0}, "on_each_pair's_order": {"agree": 3, "disagree": 0}}, "PBEsol against r²SCAN": {"on_each_member's_sign": {"agree": 3, "disagree": 0}, "on_each_pair's_order": {"agree": 3, "disagree": 0}, "mean_difference": -0.0563, "mean_absolute_difference_as_percent_of_the_mean_size": 5.0, "mean_absolute_difference_in_changes_between_members_as_percent_of_their_mean_size": 13.1}, "RPBE against r²SCAN": {"on_each_member's_sign": {"agree": 3, "disagree": 0}, "on_each_pair's_order": {"agree": 3, "disagree": 0}, "mean_difference": -0.172, "mean_absolute_difference_as_percent_of_the_mean_size": 10.9, "mean_absolute_difference_in_changes_between_members_as_percent_of_their_mean_size": 16.3}}}, {"quantity": "the work of separation, in J/m²", "methods_and_checks": ["DFT at 0 K in the DFT code, on the lowest form that a search with potentials found, but for any that was set aside. r²SCAN relaxed it, and PBEsol and RPBE are single points, scaled to their own bulk volumes. The parted faces keep the boundary's repeat, with no larger reconstruction, and may keep part of the boundary. This sort missed its lab check, of clean boundaries in metals. The median of three of our higher-energy boundaries stood for a polycrystal. The energies were measured hot, and ours are at 0 K. Works of separation are unchecked."], "members": [{"member": "Mo", "r²SCAN": 4.81, "PBEsol": 5.14, "RPBE": 4.17}, {"member": "Ta", "note": "The grains are distorted even in their middles (an atom's neighbours lie up to 0.30 Å from their places), so the two boundaries interact. ", "r²SCAN": 4.99, "PBEsol": 5.06, "RPBE": 4.29}, {"member": "W", "r²SCAN": 5.65, "PBEsol": 5.87, "RPBE": 4.94}], "agreement": {"margin": 0.04, "all methods": {"on_each_member's_sign": {"agree": 3, "disagree": 0}, "on_each_pair's_order": {"agree": 2, "disagree": 1}}, "PBEsol against r²SCAN": {"on_each_member's_sign": {"agree": 3, "disagree": 0}, "on_each_pair's_order": {"agree": 2, "disagree": 1}, "mean_difference": 0.207, "mean_absolute_difference_as_percent_of_the_mean_size": 4.0, "mean_absolute_difference_in_changes_between_members_as_percent_of_their_mean_size": 31.0}, "RPBE against r²SCAN": {"on_each_member's_sign": {"agree": 3, "disagree": 0}, "on_each_pair's_order": {"agree": 3, "disagree": 0}, "mean_difference": -0.683, "mean_absolute_difference_as_percent_of_the_mean_size": 13.3, "mean_absolute_difference_in_changes_between_members_as_percent_of_their_mean_size": 8.3}}}, {"quantity": "the excess volume, in Å³/Å²", "methods_and_checks": ["DFT at 0 K in the DFT code, on the lowest form that a search with potentials found, but for any that was set aside. r²SCAN relaxed it, and PBEsol and RPBE are single points, scaled to their own bulk volumes. The parted faces keep the boundary's repeat, with no larger reconstruction, and may keep part of the boundary. This sort missed its lab check, of clean boundaries in metals. The median of three of our higher-energy boundaries stood for a polycrystal. The energies were measured hot, and ours are at 0 K. Works of separation are unchecked."], "members": [{"member": "Mo", "r²SCAN": 0.22}, {"member": "Ta", "note": "The grains are distorted even in their middles (an atom's neighbours lie up to 0.30 Å from their places), so the two boundaries interact. ", "r²SCAN": 0.18}, {"member": "W", "r²SCAN": 0.25}]}]}